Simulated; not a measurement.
{"material": "amorphous SiO₂/largely crystalline HfO₂ with an oxide layer of 75% Lu and 25% W", "family": "dipole layers between amorphous silica and largely crystalline hafnia", "design": {"dopant": "W", "codopant": "Lu", "share": 75}, "added_cations_1e14_per_cm2": {"Lu": 5.44, "W": 1.81}, "method": "Learned potentials made this structure. NEP89 quenched the two films, and PET-MAD relaxed them, and then, with every mass set to 25 u, melted the middle of the stack at 5000 K, held it at 3200 K for 4.5 ps, cooled it to 1400 K in 9 ps and then to 100 K, and relaxed it. r²SCAN at 500 eV (PAW, Γ point, dipole correction) then relaxed it for up to 12 steps, towards 0.12 eV/Å. Atoms tagged 0 stayed where the potentials put them, and those tagged 2 moved as one body. The undoped stacks' and crystalline oxides' values were calculated beforehand in the DFT code, with the same PAW files. A threshold shift is the vacuum step of a blank, which is the same stack with a layer of HfO₂, less this stack's.", "check_against_measurements": "This method missed its check: for six elements, differences between mean shifts were 0.32 V off, where 0.25 was allowed and predicting no change gives 0.44. That supports a large change's direction, and not its size. The other quantities are unchecked. No measured shift was compared for Lu. No measured shift was compared for W.", "limits": "There is no silicon channel, gate metal or fixed charge, and the layer was put at the interface by hand. The potentials have no explicit long-range electrostatics. PET-MAD's energies favour large dipoles more than r²SCAN's do, so it probably exaggerates differences between layers. The slab's free faces can set its gap. The melt's height is fixed by an assumed volume for each oxide, which the added thickness mostly repeats.", "note": "This is one small glass. Its step scatters from glass to glass by 0.6 to 1.2 V, depending on the layer, so only the mean of many is a prediction. A state's shares are as the DFT code divides it among the atoms, and another division would give other shares.", "zero_of_the_shifts": "The blank only adds HfO₂ to HfO₂, which should shift nothing, yet its vacuum step lies 0.26 ± 0.05 V from that of the stack with no layer, for an unknown cause. So the zero of these shifts is unsure by about that much, and those from the blank were mostly more negative than the measured ones. This layer's mean shift is negative from the blank and positive from the stack with no layer, so the calculation doesn't show which way it moves a threshold.", "threshold_shift_of_all_cells_V": {"mean": -0.104, "standard_error": 0.07, "cells": 127, "mean_from_the_stack_with_no_layer": 0.164}, "r2SCAN": {"vacuum_step_hafnia_less_silica_eV": -2.264, "slab_gap_eV": 2.427, "highest_filled_state_shares": {"O": 0.92, "Si": 0.04, "Hf": 0.0, "Lu": 0.04, "W": 0.0}, "lowest_empty_state_shares": {"O": 0.41, "Si": 0.0, "Hf": 0.08, "Lu": 0.02, "W": 0.49}, "threshold_shift_V": 1.118, "largest_force_left_eV_per_angstrom": 0.778, "dopants": {"Lu": {"effective_coordination_number": 5.42, "oxygen_bond_angstrom": 2.212, "share_of_its_oxygens_on_Si": 0.27, "share_of_its_oxygens_on_Hf": 0.58}, "W": {"effective_coordination_number": 3.99, "oxygen_bond_angstrom": 1.79, "share_of_its_oxygens_on_Si": 0.0, "share_of_its_oxygens_on_Hf": 0.62}}, "Si_O_Si_bridges": 43, "oxygens_on_one_Si": 10, "O_O_bonds": 0}, "structure_from_the_learned_potentials": {"cell_angstrom": [10.5, 10.5, 29.0], "elements": "O O O O O O O O O Si O O Si Si O Si Si Si O O O O O O O Si O O O O O Si O O O O O O O O O O Si Si Si O Si O O O Si O O O Si Si O O Si Si Si O Si O Si Si O O Si O Si Si O Hf O O Hf Hf Hf O O Hf Hf O O O O Hf O O O O Hf Hf Hf Hf Hf O O O O Hf Hf O O O Hf O Hf O O O Hf Hf O O Hf O O Hf O Hf O O O Hf Hf O O O O O O Hf O O O O O O O O O O O O O O O O Lu Lu O Lu O O Lu Lu W O O W O O O O Lu", "tags": "01101110110101000101001000100111001000011100110111111101000100000100111121112212122111121122111111222112222212221121222222121221111122122212111111111111111111111111111", "positions_angstrom": [[2.528, 2.356, 7.571], [2.94, 7.603, 10.852], [0.743, 9.819, 10.056], [9.384, 2.866, 5.298], [2.422, 3.283, 11.82], [0.03, 3.642, 11.064], [9.613, 5.671, 12.2], [5.701, 1.542, 7.956], [4.08, 2.577, 9.948], [2.334, 6.649, 9.694], [9.777, 0.232, 5.568], [0.857, 6.288, 10.376], [1.121, 2.605, 8.345], [1.208, 10.116, 11.575], [4.651, 5.591, 5.028], [5.046, 5.304, 8.182], [5.757, 1.38, 6.343], [9.679, 10.042, 9.599], [10.267, 6.33, 7.384], [6.039, 2.246, 12.988], [6.161, 8.542, 7.686], [0.676, 4.146, 8.188], [4.611, 8.763, 12.716], [8.3, 8.687, 6.016], [2.06, 7.514, 8.169], [2.782, 2.344, 5.952], [2.819, 10.139, 11.561], [6.246, 7.569, 5.243], [6.214, 5.723, 7.151], [9.187, 0.94, 10.156], [8.964, 8.879, 10.506], [10.252, 5.189, 10.768], [2.756, 3.814, 5.264], [6.211, 10.37, 5.869], [6.722, 2.223, 10.308], [10.495, 1.789, 7.503], [9.468, 9.701, 8.022], [2.093, 6.323, 5.859], [4.251, 1.66, 5.73], [4.68, 9.208, 9.908], [1.389, 1.994, 9.778], [6.714, 7.853, 10.396], [6.706, 8.83, 6.189], [8.045, 3.649, 5.884], [3.835, 8.902, 11.282], [9.0, 3.104, 13.102], [3.29, 5.213, 5.847], [6.992, 10.182, 11.891], [0.776, 1.135, 12.132], [4.806, 6.715, 8.999], [3.586, 3.861, 10.82], [5.73, 4.108, 8.944], [4.75, 4.378, 11.778], [8.852, 5.6, 14.45], [1.117, 7.121, 6.898], [5.703, 3.845, 12.986], [1.428, 1.684, 5.303], [7.371, 4.934, 5.056], [9.78, 4.975, 8.15], [1.134, 2.478, 11.283], [6.162, 5.963, 5.545], [6.855, 2.518, 5.908], [9.676, 9.382, 6.451], [8.59, 4.231, 7.324], [10.389, 1.69, 5.872], [5.652, 8.11, 9.182], [3.717, 4.89, 7.377], [0.492, 8.458, 6.206], [7.624, 8.767, 11.406], [9.15, 5.243, 9.604], [5.587, 2.518, 9.275], [8.574, 4.609, 13.185], [3.482, 9.071, 23.972], [1.773, 1.375, 19.77], [8.584, 5.853, 18.109], [0.132, 7.512, 15.067], [1.733, 2.67, 23.542], [1.734, 7.92, 23.539], [1.515, 7.086, 16.43], [6.985, 6.63, 23.908], [3.329, 0.035, 20.238], [3.482, 5.256, 22.441], [5.234, 7.919, 23.54], [3.096, 6.531, 15.399], [5.239, 5.41, 18.309], [9.027, 9.17, 19.149], [6.962, 5.416, 20.285], [10.487, 0.006, 22.441], [7.069, 4.439, 16.598], [3.515, 5.351, 20.349], [10.481, 3.821, 23.965], [5.232, 9.386, 22.152], [3.153, 9.24, 18.356], [5.12, 1.152, 19.78], [5.281, 6.741, 19.851], [8.058, 6.124, 16.205], [3.87, 4.041, 18.842], [4.384, 8.066, 17.268], [10.484, 6.632, 23.908], [3.485, 1.381, 23.914], [1.734, 4.135, 22.15], [6.202, 8.854, 17.253], [9.962, 7.505, 13.233], [8.736, 9.39, 22.148], [1.736, 1.408, 21.96], [8.737, 6.661, 21.954], [8.733, 2.668, 23.534], [10.484, 9.073, 23.966], [8.68, 0.572, 19.474], [6.981, 3.819, 23.961], [5.23, 1.407, 21.954], [6.985, 1.38, 23.905], [7.357, 4.137, 18.596], [1.831, 6.568, 19.808], [5.233, 6.658, 21.956], [6.628, 7.915, 19.08], [5.232, 2.669, 23.535], [8.733, 4.138, 22.147], [8.739, 1.41, 21.952], [10.483, 5.255, 22.44], [1.736, 6.657, 21.956], [6.984, 0.003, 22.439], [5.865, 9.596, 15.425], [3.484, 3.822, 23.967], [1.416, 7.934, 18.382], [6.983, 5.255, 22.439], [3.484, 0.004, 22.445], [0.033, 5.91, 20.253], [1.094, 3.045, 18.588], [2.285, 8.99, 16.236], [2.172, 0.552, 17.948], [3.564, 7.876, 19.854], [1.736, 9.384, 22.148], [8.735, 7.922, 23.536], [5.025, 10.317, 18.259], [3.483, 6.63, 23.911], [10.484, 1.38, 23.911], [5.231, 4.136, 22.145], [10.281, 0.064, 15.865], [6.984, 9.071, 23.965], [3.441, 2.526, 20.027], [3.334, 3.632, 16.869], [5.642, 2.884, 18.847], [6.281, 6.956, 16.039], [7.925, 0.405, 14.376], [7.76, 0.327, 17.367], [5.059, 4.271, 14.374], [0.399, 5.172, 16.464], [6.885, 0.315, 20.314], [0.6, 8.985, 12.598], [8.733, 7.198, 19.771], [5.631, 0.242, 13.575], [8.299, 8.442, 16.211], [1.936, 0.544, 15.742], [8.155, 8.061, 12.812], [7.051, 4.758, 12.704], [8.011, 1.663, 11.728], [4.008, 8.569, 14.909], [8.562, 10.215, 15.866], [8.48, 2.572, 18.891], [1.137, 2.604, 15.777], [1.449, 3.822, 17.008], [2.293, 5.452, 18.113], [3.588, 0.168, 14.544], [3.007, 5.117, 9.894], [0.052, 0.532, 20.273], [4.851, 5.342, 16.04]]}, "structure_after_r2SCAN": {"cell_angstrom": [10.5, 10.5, 29.0], "elements": "O O O O O O O O O Si O O Si Si O Si Si Si O O O O O O O Si O O O O O Si O O O O O O O O O O Si Si Si O Si O O O Si O O O Si Si O O Si Si Si O Si O Si Si O O Si O Si Si O Hf O O Hf Hf Hf O O Hf Hf O O O O Hf O O O O Hf Hf Hf Hf Hf O O O O Hf Hf O O O Hf O Hf O O O Hf Hf O O Hf O O Hf O Hf O O O Hf Hf O O O O O O Hf O O O O O O O O O O O O O O O O Lu Lu O Lu O O Lu Lu W O O W O O O O Lu", "tags": "01101110110101000101001000100111001000011100110111111101000100000100111121112212122111121122111111222112222212221121222222121221111122122212111111111111111111111111111", "positions_angstrom": [[2.528, 2.356, 7.571], [2.907, 7.653, 10.848], [0.738, 9.908, 10.022], [9.384, 2.866, 5.298], [2.53, 3.348, 11.821], [0.114, 3.818, 11.232], [9.392, 5.872, 12.097], [5.701, 1.542, 7.956], [4.07, 2.607, 9.903], [2.271, 6.71, 9.695], [9.777, 0.232, 5.568], [0.785, 6.424, 10.415], [1.121, 2.605, 8.345], [1.232, 10.261, 11.514], [4.651, 5.591, 5.028], [5.046, 5.304, 8.182], [5.757, 1.38, 6.343], [9.667, 10.091, 9.591], [10.267, 6.33, 7.384], [5.981, 2.468, 12.784], [6.161, 8.542, 7.686], [0.676, 4.146, 8.188], [4.587, 8.89, 12.65], [8.3, 8.687, 6.016], [2.06, 7.514, 8.169], [2.782, 2.344, 5.952], [2.836, 10.249, 11.434], [6.246, 7.569, 5.243], [6.214, 5.723, 7.151], [9.203, 0.991, 10.166], [8.968, 8.945, 10.567], [10.201, 5.298, 10.795], [2.756, 3.814, 5.264], [6.211, 10.37, 5.869], [6.758, 2.268, 10.237], [10.495, 1.789, 7.503], [9.468, 9.701, 8.022], [2.093, 6.323, 5.859], [4.251, 1.66, 5.73], [4.642, 9.213, 9.833], [1.351, 2.1, 9.824], [6.713, 7.896, 10.353], [6.706, 8.83, 6.189], [8.045, 3.649, 5.884], [3.812, 8.963, 11.22], [8.813, 3.396, 13.076], [3.29, 5.213, 5.847], [6.826, 10.322, 11.665], [0.849, 1.263, 12.184], [4.804, 6.7, 9.013], [3.579, 3.941, 10.706], [5.736, 4.112, 8.918], [4.801, 4.588, 11.499], [8.702, 5.978, 14.343], [1.117, 7.121, 6.898], [5.526, 4.019, 12.834], [1.428, 1.684, 5.303], [7.371, 4.934, 5.056], [9.78, 4.975, 8.15], [1.187, 2.62, 11.328], [6.162, 5.963, 5.545], [6.855, 2.518, 5.908], [9.676, 9.382, 6.451], [8.59, 4.231, 7.324], [10.389, 1.69, 5.872], [5.627, 8.105, 9.155], [3.717, 4.89, 7.377], [0.492, 8.458, 6.206], [7.517, 8.915, 11.336], [9.141, 5.216, 9.6], [5.586, 2.532, 9.248], [8.377, 4.894, 13.161], [2.922, 9.855, 23.531], [1.238, 1.977, 19.196], [7.975, 6.687, 17.685], [-0.21, 7.966, 14.907], [1.173, 3.454, 23.101], [1.173, 8.703, 23.099], [1.251, 7.478, 16.142], [6.425, 7.414, 23.468], [2.821, 0.774, 19.81], [2.922, 6.039, 22.001], [4.673, 8.702, 23.1], [2.916, 6.981, 15.213], [4.723, 6.15, 17.82], [8.076, 10.053, 18.498], [6.394, 6.206, 19.86], [9.926, 0.79, 22.0], [6.642, 5.081, 16.211], [2.992, 6.098, 19.934], [9.921, 4.605, 23.525], [4.672, 10.17, 21.712], [2.779, 9.865, 17.936], [4.547, 2.044, 19.426], [4.704, 7.535, 19.333], [7.555, 6.877, 15.699], [3.33, 4.839, 18.422], [4.489, 8.82, 17.322], [9.924, 7.415, 23.467], [2.924, 2.165, 23.474], [1.174, 4.918, 21.709], [6.118, 10.093, 17.536], [9.823, 7.749, 13.047], [8.175, 10.173, 21.708], [1.175, 2.192, 21.519], [8.176, 7.444, 21.513], [8.173, 3.452, 23.094], [9.924, 9.857, 23.525], [8.178, 1.515, 19.082], [6.42, 4.603, 23.52], [4.67, 2.19, 21.513], [6.424, 2.163, 23.464], [6.835, 4.97, 18.204], [1.258, 7.239, 19.389], [4.673, 7.441, 21.516], [6.152, 8.82, 19.2], [4.671, 3.453, 23.094], [8.172, 4.922, 21.706], [8.178, 2.194, 21.512], [9.922, 6.038, 21.999], [1.176, 7.44, 21.516], [6.423, 0.787, 21.998], [5.93, 10.267, 15.454], [2.923, 4.606, 23.527], [0.91, 8.566, 17.962], [6.422, 6.039, 21.999], [2.923, 0.788, 22.005], [-0.552, 6.644, 19.851], [0.457, 3.472, 17.884], [2.216, 9.339, 15.995], [1.681, 1.061, 17.444], [2.954, 8.593, 19.506], [1.176, 10.167, 21.707], [8.174, 8.705, 23.096], [4.539, 11.312, 17.86], [2.923, 7.414, 23.471], [9.923, 2.164, 23.471], [4.67, 4.92, 21.705], [9.925, 0.306, 15.432], [6.424, 9.855, 23.524], [2.785, 3.27, 19.494], [2.958, 4.157, 16.484], [5.126, 3.732, 18.55], [5.765, 7.319, 15.083], [7.784, 0.729, 13.867], [7.556, 1.256, 16.841], [4.518, 4.206, 14.06], [0.438, 5.496, 15.576], [6.347, 1.172, 19.843], [0.617, 9.202, 12.591], [8.176, 8.003, 19.357], [5.462, 0.522, 13.362], [7.932, 8.949, 16.069], [1.612, 0.702, 15.072], [7.991, 8.297, 12.82], [6.802, 5.06, 12.9], [8.005, 1.783, 11.722], [4.138, 8.799, 14.882], [8.177, 10.672, 15.488], [7.972, 3.441, 18.596], [0.944, 2.796, 15.113], [1.137, 4.054, 16.308], [1.678, 6.026, 17.762], [3.507, 0.413, 14.281], [2.875, 5.157, 9.832], [-0.478, 1.152, 19.813], [4.61, 5.595, 15.507]]}, "run_times": ["melt and quench of 2 cells with the learned potential PET-MAD, 64 runs (167 atoms): 3,317 to 6,830 s each on 4 vCPUs (AMD EPYC).", "r²SCAN relaxation, 128 runs (167 atoms): 148 to 882 s each on 16 vCPUs (AMD EPYC, Intel Xeon).", "HSE06 single point, 4 runs (167 atoms): 535 to 853 s each on 16 vCPUs (AMD EPYC, Intel Xeon)."]}